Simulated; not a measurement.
{"formula": "ZrW2O8", "space_group": "P2_13", "property": "point defect", "of": {"defect": "Zr on W's site", "site_is_one_of": [["W", "4a", 0.5914, 0.5914, 0.5914], ["W", "4a", 0.8497, 0.8497, 0.8497]]}, "method": {"name": "DD-RSH-CAM supercell at one k-point, with the atoms held where r²SCAN left them after a search in PBEsol, and corrected for its size", "program": "VASP 6.6.1, with our DFT code for the band gap and the permittivities, and pydefect 0.10.1 for the correction"}, "notes": ["VASP then ran DD-RSH-CAM on six of the defect's structures and on the perfect cell, with the atoms held. Those are the states that were stable in r²SCAN or might become so, with any other spin that lay lowest in PBEsol but that neither of the two could hold, and the hybrid hasn't tested any other charge. The valence-band top is the perfect cell's highest level, moved by r²SCAN's step from its k-point to the true top, and the gap of 7.2 eV is DD-RSH-CAM's by our DFT code. These values leave out spin–orbit coupling, which narrows the ground state's gap by 0.04 eV. DD-RSH-CAM's share of exact exchange falls from 100% at short range to 30% at long range, which is the inverse of the crystal's electronic permittivity, and is half way between at 0.4 Å. Where a band edge is made of d levels whose shell isn't full, DD-RSH-CAM's gap can be far too wide: by 1 to 3 eV in the monoxides from MnO to NiO (Liu et al., 2020, J. Phys.: Condens. Matter 32, 015502). In our tests it is 0.7 eV too wide in TiO₂, whose shell is empty, and in LiCoO₂, whose cobalt has no moment, it is 6.5 eV where HSE06 gives 4.2.", "Only the nearest neighbours are listed, so longer bonds may be left out.", "The remaining notes are on the crystal's structure and ground state.", "In a wide-gap oxide of Ti, V, Nb, Ta, Mo or W, the gap in r²SCAN is typically 0 to 15% below the measured edge of absorption, by our tests."], "caution": "Some of these results are doubtful; see the notes after them.", "structure": {"cell": {"a": 9.21}, "sites": [["Zr", "4a", 0.2516, 0.2516, 0.2516], ["W", "4a", 0.5914, 0.5914, 0.5914], ["W", "4a", 0.8497, 0.8497, 0.8497], ["O", "4a", 0.484, 0.484, 0.484], ["O", "4a", 0.7409, 0.7409, 0.7409], ["O", "12b", 0.036, 0.8064, 0.8166], ["O", "12b", 0.0442, 0.3036, 0.188]], "relaxed_in": "r²SCAN", "starting_structure": "a measured one from the Crystallography Open Database"}, "values": {"host_band_gap_eV": 7.2, "stable_charges": null, "transition_levels": [{"charges": "+3/+1", "above_valence_band_eV": null, "below_conduction_band_eV": null}, {"charges": "+1/-2", "above_valence_band_eV": null, "below_conduction_band_eV": null}]}, "ground_state": {"method": "r²SCAN", "program": "our DFT code", "energy_above_hull_meV_per_atom": 47, "magnetic_order": "none"}, "notes_on_the_results": {"notes": ["Charges from +4 to −2 were calculated, in a supercell of 88 atoms whose images lie 13.0 Å apart. There, at one mean-value k-point, away from Γ, VASP relaxed 29 defect structures with PBEsol, and then, with r²SCAN, the best at each charge that the defect held. A relaxation stops, often at its first step in the second functional, once it is predicted to gain under 4 meV more in the first or 8 meV in the second, and that gain is counted. One that runs out of steps may have up to 50 meV left. The size correction (after Kumagai and Oba) uses a static permittivity of 11.5.", "The study in r²SCAN has these doubts. The closed shell at a charge of +2 came out unstable beside a stable open one, from whose structure it wasn't started. So a lower form or spin of it may have been missed, and its energy and levels aren't settled. The closed shell at a charge of 0 came out unstable beside a stable open one, from whose structure it wasn't started. So a lower form or spin of it may have been missed, and its energy and levels aren't settled. The hybrid ran only on its structures, so a level beside a charge of +2 and 0 isn't settled here either.", "As the Fermi level rises through the gap, the defect's charge seems to go from +3 to +1, then −2. (+3/+1) isn't settled, and came out 1.90 eV above the valence-band top and 5.30 eV below the conduction-band bottom. It takes more than one electron at once (negative U), and there the charge +2 lies 4.50 eV higher. (+1/−2) isn't settled, and came out 3.42 eV above the valence-band top and 3.78 eV below the conduction-band bottom. It takes more than one electron at once (negative U), and there the charge 0 lies 0.62 eV higher and −1 lies 0.26 eV higher.", "Counting from the valence-band top, the study from r²SCAN's energies, in HSE06's gap of 5.2 eV, has (+3/+1) at 0.18 eV; (+1/−2) at 2.18 eV. That puts (+3/+1) 5.01 eV and (+1/−2) 3.01 eV below HSE06's conduction-band bottom. Not all of that study's levels are settled.", "At a charge of −2, it has 4 O at 1.90 to 1.97 Å, where W had 4 O at 1.73 to 1.79 Å. At a charge of +1, with one unpaired electron and 97% of the atoms' spin on two O, it has 5 O at 1.91 to 2.27 Å, where W had 4 O at 1.73 to 1.79 Å, and lies 1.2 Å off the site, and 2 O atoms have moved 0.9 to 1.1 Å off their sites, and two O have formed a bond of 1.36 Å. At a charge of +3, with one unpaired electron and 84% of the atoms' spin on five O and two W, it has 4 O at 1.91 to 2.03 Å, where W had 4 O at 1.73 to 1.79 Å, and lies 0.4 Å off the site, and one O atom has moved 1.1 Å off its site, and two O have formed a bond of 1.50 Å.", "At a charge of +1, DD-RSH-CAM leaves a force of 2.8 eV/Å, net of any in the perfect cell, on an atom, so that state might gain up to some tenths of an eV by relaxing.", "It didn't settle on every site, so a lower one may have been missed. Where Zr has a partly filled d or f shell, its levels are less sure, since its structures and spins come from semilocal functionals, and a hybrid too can misplace such a shell. At a charge of +3 the host's own atoms have taken moments in the hybrid, which the runs without spin lack. That can make it far too stable, so these levels and energies can't be trusted.", "The remaining notes are on the crystal's structure and ground state.", "Another structure of this formula, one built by analogy with a form of ZrMo₂O₈, in space group C2/m, lies 5 meV per atom below the crystal."], "on_the_method": {"known_error": "This sort of defect wasn't checked systematically, but donors' levels deeper than 0.1 eV were 0.4 eV from measured ones on average, and anion vacancies' 0.2 eV."}}, "run_times": {"this_property": ["Our DFT code, r²SCAN DFPT permittivity and Born charges with their ground state (44 atoms, 3×3×3 k-mesh, further k-points of its own for the field's response): 39 s on 16 vCPUs (AMD EPYC).", "Our DFT code, RPA@r²SCAN dielectric matrix at one q-point with its ground state (44 atoms, 1 k-point, 3,258 empty bands, 100 eV screening cutoff): 86 s on 16 vCPUs (AMD EPYC).", "Our DFT code, DD-RSH-CAM single point (44 atoms, 2×2×2 k-mesh): 2.2 min on 16 vCPUs (AMD EPYC).", "Our DFT code, DD-RSH-CAM's screened stand-in single point with band energies (44 atoms, 2×2×2 k-mesh, bands at 1 k-point): 2.8 min on 16 vCPUs (AMD EPYC).", "Our DFT code, HSE06 single point with band energies (44 atoms, 2×2×2 k-mesh, bands at 1 k-point): 3.4 min on 16 vCPUs (AMD EPYC).", "Our DFT code, r²SCAN single point with band energies (44 atoms, 32 k-points, bands at 4 k-points): 14 s on 16 vCPUs (AMD EPYC).", "Our DFT code, r²SCAN DFPT Γ-point phonons, permittivity and Born charges with their ground state (44 atoms, 3×3×3 k-mesh, further k-points of its own for the field's response): 4.0 min on 16 vCPUs (AMD EPYC).", "pydefect, finite-size charge corrections, 36 runs: 2 to 3 s each on 4 vCPUs, summing to 80 s.", "Its runs, timed or not, include those on the perfect crystal, and the semilocal search for the defect's structures."]}}